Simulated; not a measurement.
{"formula": "CoPd2O6", "space_group": "P-31m", "property": "refractive index and optical absorption", "method": {"name": "r²SCAN+U+rVV10 by independent particles, moved to HSE06's gap, without excitons, local fields, phonons or spin–orbit coupling", "program": "dft", "known_error": "We have no test on magnets, and in our tests on 54 other crystals with direct gaps over 1.2 eV, it missed the refractive index measured below the gap by 3% on average."}, "notes": ["In a magnet one shift for all transitions is crude, and those within an ion's own shell, which colour many such crystals, are missing. Local fields would lower the index and the absorption most for light polarised perpendicular to its layers. In our tests on four layered semiconductors, that index less the one within the layers was 0.2 to 0.6 too high, so a large birefringence may be half the real one, and a small one many times too small or of the wrong sign.", "The onsets share the error of HSE06's gap. In our tests on 44 magnetic insulators of 3d metals, HSE06 missed the measured gap, mostly an edge of absorption, by 0.7 eV on average, and was usually too wide.", "The remaining notes are on the crystal's structure and ground state.", "In our tests on oxides, the gap in r²SCAN with a U missed measured ones by 0.5 eV on average, and was about as often too wide as too narrow.", "r²SCAN+U+rVV10 can choose the wrong magnetic order, or give one to a crystal that really has none."], "caution": "Some of these results are doubtful; see the notes after them.", "structure": {"cell": {"a": 5.148, "c": 4.226}, "sites": [["Co", "1a", 0, 0, 0], ["Pd", "2c", "1/3", "2/3", 0], ["O", "6k", 0.3193, 0, 0.2248]], "relaxed_in": "r²SCAN+U+rVV10 (U = 2.3 eV on Co)", "starting_structure": "a calculated one from the Alexandria database"}, "values": {"refractive_index_at_long_wavelengths": 2.98, "electronic_permittivity": 8.85, "refractive_index_at_589_nm": 3.36, "refractive_index_at_589_nm_by_polarisation": {"across c": 3.63, "along c": 2.74}, "birefringence_at_long_wavelengths": 0.736, "birefringence_at_589_nm": 0.896, "abbe_number": null, "onset_of_direct_absorption_at_1_per_μm_eV": 2.61, "onset_above_band_gap_eV": 0.09, "onset_of_direct_absorption_at_10_per_μm_eV": 2.72, "direct_absorption_at_589_nm_per_μm": 0, "efficiency_of_an_ideal_solar_cell_0.5_μm_thick_by_direct_absorption_percent": 10.1}, "ground_state": {"method": "r²SCAN+U+rVV10", "program": "dft", "energy_above_hull_meV_per_atom": 100, "magnetic_order": "antiferromagnetic"}, "notes_on_the_results": {"notes": ["Every transition is moved up by 1.06 eV, which makes the least direct gap 2.59 eV, as in HSE06. The band gap in HSE06 is 2.52 eV, and without phonons nothing is absorbed between the two.", "The transition across r²SCAN+U+rVV10's least direct gap is weak: its Kane energy 2|p|²/m is 0.02 eV, as a mean over polarisations (0.01 across c and 0.04 along c). That is summed over the 2 transitions within about 0.03 eV of the lowest. The first transition at that point whose mean Kane energy is 1 eV or more lies 0.87 eV higher.", "The polarisations' onsets lie close together: their spread, from where one reaches 1 per μm to where all do, is 0.05 eV.", "Up to 10 eV, the mean ε₂, smoothed by 0.1 eV, has peaks of 17 at 4.3 eV, 6.0 at 7.3 eV and 1.8 at 9.4 eV.", "The mean index rises by 0.5434 from 656 to 486 nm, for an Abbe number of 4.4, which doesn't count, since the crystal absorbs at or near those wavelengths.", "Sunlight (AM1.5G) offers 6.0 mA/cm² above the band gap of 2.52 eV, of which a film 500 nm thick on a mirror, with no reflection at its front, absorbs 5.0 by direct transitions. With only the radiative loss of a perfect absorber with that gap, a film's efficiency would be 10.1%.", "The order of its spins splits polarisations that the given structure makes alike, so the spread of the onsets is unsure, and the birefringence may owe something to that order."]}, "run_times": {"this_property": ["HSE06 single point with band energies (18 atoms, 45 k-points, bands at 8 k-points, spin-polarised): 70 s on 16 vCPUs (AMD EPYC).", "r²SCAN+U+rVV10 single point with independent-particle optics (18 atoms, 324 k-points, 166 bands, k·p interpolation between the k-points, spin-polarised): 2.4 min on 16 vCPUs (AMD EPYC).", "r²SCAN+U+rVV10 single point with independent-particle optics (18 atoms, 324 k-points, 1 k-point for the optics, 55 empty bands, spin-polarised): 61 s on 16 vCPUs (AMD EPYC).", "Together these used 73 vCPU-minutes."]}}